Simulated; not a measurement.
{"formula": "Hf3Mn2Ni", "space_group": "P4/mmm", "property": "magnetic moments under pressure", "method": {"name": "r²SCAN, from cells of slightly less and more volume with the shape and atoms relaxed, at 0 K", "program": "dft", "known_error": "In our tests of r²SCAN on three strongly magnetic metals, the net moment's fall with pressure was within 12% of the measured one in two of them, but three times too small in YFe₂, and in 29 crystals whose d ln m/d ln V was 1 or more, another meta-GGA found no magnetic order in half, and typically differed by a factor of two in the rest."}, "notes": ["The values leave out spin–orbit coupling."], "caution": "The crystal's structure or ground state is in some doubt; see the notes after the results.", "structure": {"cell": {"a": 3.163, "c": 9.352}, "sites": [["Hf", "1a", 0, 0, 0], ["Hf", "2g", 0, 0, 0.328], ["Mn", "2h", 0.5, 0.5, 0.1734], ["Ni", "1d", 0.5, 0.5, 0.5]], "relaxed_in": "r²SCAN", "starting_structure": "a calculated one from the Alexandria database"}, "values": {"log_moment_slope_with_log_volume": null, "hydrostatic_bulk_modulus_GPa": 167}, "ground_state": {"method": "r²SCAN", "program": "dft", "energy_above_hull_meV_per_atom": 112, "magnetic_order": "ferromagnetic", "kind_of_order_is_decided_in_this_method": false}, "notes_on_the_results": {"notes": ["With 2% less and more volume (steps of 0.02 in ln V), and the shape and atoms relaxed, in the same magnetic order, the pressure changes by +3.47 and −3.20 GPa, which is a bulk modulus of 167 GPa. Each 1% of volume changes a by 0.32% and c by 0.36%.", "The moments are lost when squeezed, so no slope is given. From the squeezed cell to the stretched one, the integral of the spin density's size is 0.000, 0.055 and 0.085 μB per atom.", "The remaining notes are on the crystal's structure and ground state.", "The magnetic order is undecided, since the lowest states are too close to rank with confidence. DFT often gives a metal weak moments that the real one lacks, so this one's may not be real."]}, "run_times": {"this_property": ["r²SCAN relaxation in a fixed cell, 6 runs (6 atoms, 968 k-points, spin-polarised): from 13 s (3 steps) to 43 s (2 steps) on 16 vCPUs, summing to 2.6 min."]}}